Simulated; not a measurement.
{"formula": "Ag2CuAsO4", "space_group": "P1", "property": "point defect", "of": {"defect": "Nd on Ag's site", "site": ["Ag", "1a", 0.1661, 0.7502, 0.5344]}, "method": {"name": "DD-RSH-CAM supercell at one k-point, with the atoms held where r²SCAN left them after a search in PBEsol, and corrected for its size, with the 4f electrons of Nd held in the core, as many as Nd³⁺ has", "program": "VASP 6.6.1, with our DFT code for the band gap and the permittivities, and pydefect 0.10.1 for the correction", "known_error": "This sort of defect wasn't checked systematically, but donors' levels deeper than 0.1 eV were 0.4 eV from measured ones on average, and anion vacancies' 0.2 eV; any level at which the 4f shell of Nd gains or loses an electron is missing, and so is any charge that needs one."}, "notes": ["Charges from +2 to 0 were calculated, in a supercell of 64 atoms whose images lie 10.1 Å apart. There, at one mean-value k-point, away from Γ, VASP relaxed eleven defect structures with PBEsol, and then, with r²SCAN, the best at each charge that the defect held. A relaxation stops, often at its first step in the second functional, once it is predicted to gain under 4 meV more in the first or 8 meV in the second, and that gain is counted. One that runs out of steps may have up to 50 meV left. The size correction (after Kumagai and Oba) uses a static permittivity of 10.7 to 12.7 by axis. Of two sites it is on the one that is lowest at a charge of +2, by 0.49 eV in PBEsol. Its other charges were started only there, and on another site its levels may differ.", "The 4f electrons of Nd are held in the core, so any band edge, level or trapping that they would bring is left out.", "Only the nearest neighbours are listed, so longer bonds may be left out.", "The remaining notes are on the crystal's structure and ground state.", "r²SCAN binds monovalent Cu in oxides too weakly against divalent Cu and the metal, by about 0.1 eV for each Cu atom in our test against measurement. So it makes Cu₂O unstable against CuO and Cu, though the real one is stable.", "r²SCAN puts Cu's and Ag's filled d levels too high, so such a compound's gap is typically 0.8 to 1.5 eV too narrow, and can close."], "caution": "Some of these results are doubtful; see the notes after them.", "structure": {"cell": {"a": 4.998, "b": 5.058, "c": 5.294, "alpha": 63.7, "beta": 64.95, "gamma": 85.22}, "sites": [["Ag", "1a", 0, 0, 0], ["Ag", "1a", 0.1661, 0.7502, 0.5344], ["Cu", "1a", 0.3814, 0.6061, 0.9755], ["As", "1a", 0.7407, 0.3126, 0.4837], ["O", "1a", 0.0924, 0.2628, 0.2618], ["O", "1a", 0.5272, 0.9908, 0.6308], ["O", "1a", 0.6147, 0.5976, 0.2576], ["O", "1a", 0.753, 0.3794, 0.7667]], "relaxed_in": "r²SCAN", "starting_structure": "a calculated one from the Alexandria database"}, "values": {"host_band_gap_eV": 1.64, "stable_charges": null, "transition_levels": [{"charges": "+2/+1", "above_valence_band_eV": null, "below_conduction_band_eV": null}, {"charges": "+1/0", "above_valence_band_eV": null, "below_conduction_band_eV": null}]}, "ground_state": {"method": "r²SCAN", "program": "our DFT code", "energy_above_hull_meV_per_atom": 71, "magnetic_order": "none"}, "notes_on_the_results": {"notes": ["VASP then ran DD-RSH-CAM on two of the defect's structures and on the perfect cell, with the atoms held. Those are the states that were stable in r²SCAN or might become so, and the hybrid hasn't tested any other charge. The valence-band top is the perfect cell's highest level, moved by r²SCAN's step from its k-point to the true top, and the gap of 1.6 eV is DD-RSH-CAM's by our DFT code. DD-RSH-CAM's share of exact exchange falls from 100% at short range to 16% at long range, which is the inverse of the crystal's electronic permittivity, and is half way between at 0.4 Å. In our tests DD-RSH-CAM gives Cu₂O its measured gap, but makes those of CuCl, CuBr and CuI 0.5 to 0.8 eV too wide.", "As the Fermi level rises through the gap, the defect's charge seems to go from +2 to +1, then 0. (+2/+1) isn't settled: at a charge of +1, no state was found that holds its electron, but with a calculated band mass of 1.1 free-electron masses that would be bound too tightly for a hydrogen-like model. (+1/0) isn't settled: at a charge of +1, no state was found that holds its electron, but with a calculated band mass of 1.1 free-electron masses that would be bound too tightly for a hydrogen-like model. It isn't known whether the defect can turn negative.", "Counting from the valence-band top, the study from r²SCAN's energies, in HSE06's gap of 1.1 eV, has (+2/+1) not settled; (+1/0) not settled. Not all of that study's levels are settled.", "At a charge of +2, it has 7 O at 2.38 to 2.84 Å and 1 Cu at 2.96 Å, where Ag had 4 O at 2.39 to 2.59 Å and 1 Cu at 2.76 Å, and lies 0.4 Å off the site.", "In DD-RSH-CAM some of the charge is in a band at a charge of +1, so that state is left out.", "These further numbers aren't settled. A state at a charge of +1 isn't counted, since some of the charge is in a band. If it is counted, then by DD-RSH-CAM's own states, at +2 and +1, (+2/+1) lies 0.50 eV above the valence-band top. The energy of so spread an electron depends on the cell. At its one k-point, the perfect crystal's lowest empty level lies 0.62 eV above the conduction-band bottom, and the electron gains up to 0.30 eV by exchange with itself."]}, "run_times": {"this_property": ["Our DFT code, r²SCAN DFPT permittivity and Born charges with their ground state (8 atoms, 216 k-points, further k-points of its own for the field's response): 5.1 min on 4 vCPUs (Intel Xeon 6975P-C).", "Our DFT code, RPA@r²SCAN dielectric matrix at one q-point with its ground state (8 atoms, 8 k-points, 968 empty bands, 150 eV screening cutoff): 22 s on 16 vCPUs (AMD EPYC).", "Our DFT code, DD-RSH-CAM single point (8 atoms, 150 k-points): 1.9 min on 16 vCPUs (AMD EPYC).", "Our DFT code, DD-RSH-CAM's screened stand-in single point with band energies (8 atoms, 150 k-points, bands at 2 k-points): 3.5 min on 16 vCPUs (AMD EPYC).", "Our DFT code, r²SCAN single point (8 atoms, 100 k-points): 7 s on 4 vCPUs (Intel Xeon 6975P-C).", "Our DFT code, HSE06 single point with band energies (8 atoms, 150 k-points, bands at 2 k-points): 2.1 min on 16 vCPUs (AMD EPYC).", "Our DFT code, r²SCAN single point with band energies (8 atoms, 180 k-points, bands at 4 k-points): 24 s on 4 vCPUs (Intel Xeon 6975P-C).", "Our DFT code, r²SCAN DFPT Γ-point phonons, permittivity and Born charges with their ground state (8 atoms, 216 k-points, further k-points of its own for the field's response): 1.9 min on 16 vCPUs (AMD EPYC).", "pydefect, finite-size charge corrections, 9 runs: 2 to 3 s each on 4 vCPUs, summing to 24 s.", "Its runs, timed or not, include those on the perfect crystal, and the semilocal search for the defect's structures."]}}